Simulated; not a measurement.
{"formula": "TlPb2Ta3O10", "space_group": "P4/mmm", "property": "relaxed structure and formation energy", "method": {"name": "r²SCAN", "program": "dft", "known_error": "On oxides and halides in our tests, it missed measured formation enthalpies by 0.07 eV per atom and volumes by 1% on average. Its competing phases and elements may have used any of our builds. Put on one zero, their energies agreed within 0.13 meV per atom in nine of ten, but about one magnetic run in fifty ended in another state."}, "notes": ["A learned potential took the relaxation's first steps, and DFT finished it. No distortion of lower symmetry was looked for, except any that an order of spins or orbitals brings, so the crystal may be unstable against one.", "The values with spin–orbit coupling rest on a further run, with no atom moved. All the others leave it out. In our tests on four compounds of Pb, formation energies lay 0.12 eV per atom below measured enthalpies on average without the coupling, and 0.03 below with it.", "The hull is built from a list of measured and predicted phases of these elements, in the same method. Most of those were relaxed by a learned potential and then loosely by DFT, which in a few left the potential's cell as it was.", "In our tests the cohesive energies of 22 transition metals missed by 0.4 eV per atom on average, and a compound carries its elements' errors in proportion.", "Without spin–orbit coupling, which lowers free atoms of Tl, Pb, Bi and Po, the cohesive energy is too high.", "A label such as Ta1 counts that element's sites, in the structure's order.", "The formation energy is relative to hcp Tl, fcc Pb, bcc Ta and O₂ molecules.", "Our list of phases has no other structure of this formula, so none was compared.", "The gap in r²SCAN is typically 20 to 30% too narrow, by our tests."], "structure": {"cell": {"a": 3.936, "c": 15.293}, "sites": [["Tl", "1a", 0, 0, 0], ["Pb", "2g", 0, 0, 0.3523], ["Ta", "1d", 0.5, 0.5, 0.5], ["Ta", "2h", 0.5, 0.5, 0.2123], ["O", "2e", 0, 0.5, 0.5], ["O", "2h", 0.5, 0.5, 0.0964], ["O", "2h", 0.5, 0.5, 0.3702], ["O", "4i", 0, 0.5, 0.2374]], "relaxed_in": "r²SCAN", "before_relaxation": {"source": "a calculated one, made by putting other elements into a structure from the Materials Project or the Crystallography Open Database and relaxing it with the learned potential PET-OMat", "space_group": "P4/mmm", "cell": {"a": 3.973, "c": 15.547}, "sites": [["Tl", "1a", 0, 0, 0], ["Pb", "2g", 0, 0, 0.3536], ["Ta", "1d", 0.5, 0.5, 0.5], ["Ta", "2h", 0.5, 0.5, 0.2151], ["O", "2e", 0, 0.5, 0.5], ["O", "2h", 0.5, 0.5, 0.0998], ["O", "2h", 0.5, 0.5, 0.3711], ["O", "4i", 0, 0.5, 0.2389]]}}, "values": {"formation_energy_eV_per_atom": -2.461, "energy_above_hull_meV_per_atom": 51, "cohesive_energy_eV_per_atom": 6.21, "band_gap_eV": 2.4, "gap_is_direct": false, "least_direct_gap_eV": 3.19, "density_g_per_cm3": 9.26, "volume_Å3_per_atom": 14.8, "magnetic_order": "none", "formation_energy_with_spin_orbit_eV_per_atom": -2.401, "band_gap_with_spin_orbit_eV": 2.38, "least_direct_gap_with_spin_orbit_eV": 3.16, "dimensions_of_bonding": 3, "is_polar": false, "nearest_neighbours_Å": {"Ta–O": 1.77, "Pb–O": 2.64, "Tl–O": 3.15}, "neighbours": {"Tl": "8 O at 3.15 Å [distorted TlO₈ cube]", "Pb": "12 O (4 at 2.64, 4 at 2.80 and 4 at 3.00 Å) [PbO₁₂ cuboctahedron]", "Ta1": "6 O (4 at 1.97 and 2 at 1.98 Å) [TaO₆ octahedron]", "Ta2": "6 O (1 at 1.77, 4 at 2.00 and 1 at 2.42 Å) [TaO₆ octahedron, uneven bonds, angles 79 to 101°]", "O1": "2 Ta at 1.97 Å (180° apart) and 4 Pb at 3.00 Å", "O2": "1 Ta at 1.77 Å and 4 Tl at 3.15 Å", "O3": "2 Ta at 1.98 and 2.42 Å (180° apart) and 4 Pb at 2.80 Å", "O4": "2 Ta at 2.00 Å (158° apart) and 2 Pb at 2.64 Å"}, "shortest_distances_of_other_pairs_Å": {"Pb–Ta": 3.51, "Tl–Tl": 3.94, "Pb–Pb": 3.94, "Ta–Ta": 3.94}, "lowest_mixture_of_other_formulas": [{"formula": "Pb3Ta4O13", "space_group": "Pmma", "share_of_atoms": 0.385, "formation_energy_eV_per_atom": -2.647, "structure_is_by_analogy": true}, {"formula": "TlTaO3", "space_group": "C2/c", "share_of_atoms": 0.312, "formation_energy_eV_per_atom": -2.48, "structure_is_from": "the Materials Project"}, {"formula": "Pb14Ta10O39", "space_group": "Amm2", "share_of_atoms": 0.303, "formation_energy_eV_per_atom": -2.374, "structure_is_by_analogy": true}], "energy_above_that_mixture_meV_per_atom": 51}, "notes_on_the_results": {"notes": ["Through its 8 O, Tl shares faces with 4 Tl, edges with 4 Tl, and corners with 8 Ta. Through its 12 O, Pb shares faces with 5 Pb and 8 Ta, and corners with 8 Pb. Through its 6 O, Ta1 shares faces with 8 Pb, and corners with 6 Ta (Ta–O–Ta 180°). Through its 6 O, Ta2 shares faces with 4 Pb, and corners with 4 Tl and 5 Ta (Ta–O–Ta 158 to 180°).", "No moments survive from a start with parallel spins.", "The band gap is indirect, from X to Z. The least direct gap lies at Γ."]}, "run_times": {"relaxation_and_ground_state": ["r²SCAN single point, 2 runs (16 atoms): 5 s (32 k-points) and 12 s (36 k-points, spin-polarised) on 4 vCPUs.", "r²SCAN relaxation, 2 runs (16 atoms): 11 s (36 k-points, 6 steps) and 12 s (196 k-points, 2 steps) on 4 vCPUs.", "r²SCAN single point with band energies, 2 runs (16 atoms, 36 k-points): 8 s (bands at 10 k-points) and 11 s (bands at 41 k-points) on 4 vCPUs.", "r²SCAN+SOC single point with band energies (16 atoms, 32 k-points, bands at 10 k-points): 13 s on 4 vCPUs (Intel Xeon 6975P-C).", "Together these used 4.8 vCPU-minutes."]}}